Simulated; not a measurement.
{"formula": "MgCd2Br6", "space_group": "C2/m", "property": "refractive index and optical absorption", "method": {"name": "r²SCAN+rVV10 by independent particles, moved to HSE06's gap, without excitons, local fields, phonons or spin–orbit coupling", "program": "dft", "known_error": "In our tests on 54 crystals with direct gaps over 1.2 eV, it missed the refractive index measured below the gap by 3% on average, while Abbe numbers were about a quarter too high, and absorption near the edge was often only half the measured."}, "notes": ["Local fields would lower the index and the absorption most for light polarised perpendicular to its layers. In our tests on four layered semiconductors, that index less the one within the layers was 0.2 to 0.6 too high, so a large birefringence may be half the real one, and a small one many times too small or of the wrong sign.", "The onsets rest on HSE06's gap, which is too narrow in such halides, and leave out excitons, which lower a real edge and so take back part of that error. In our tests on five, that gap lay from 1.5 eV under the measured edge of absorption to 0.3 above it.", "The remaining notes are on the crystal's structure and ground state.", "The gap of a halide in r²SCAN+rVV10 is typically 25 to 35% too narrow, by our tests."], "caution": "Some of these results are doubtful; see the notes after them.", "structure": {"cell": {"a": 16.945, "b": 3.927, "c": 7.78, "beta": 102.07}, "sites": [["Mg", "2a", 0, 0, 0], ["Cd", "4i", 0.3342, 0, 0.6683], ["Br", "4i", 0.1619, 0, 0.0786], ["Br", "4i", 0.1664, 0, 0.5833], ["Br", "4i", 0.5016, 0, 0.7631]], "relaxed_in": "r²SCAN+rVV10", "starting_structure": "a calculated one from the Alexandria database"}, "values": {"refractive_index_at_long_wavelengths": 1.94, "electronic_permittivity": 3.77, "refractive_index_at_589_nm": 1.99, "refractive_index_at_589_nm_by_polarisation": {"at 38° from a": 1.96, "along b": 2.0, "at 50° from c": 2.0}, "birefringence_at_long_wavelengths": 0.036, "birefringence_at_589_nm": 0.04, "abbe_number": 29, "onset_of_direct_absorption_at_1_per_μm_eV": 4.49, "onset_above_band_gap_eV": 0.25, "onset_of_direct_absorption_at_10_per_μm_eV": 5.18, "direct_absorption_at_589_nm_per_μm": 0, "efficiency_of_an_ideal_solar_cell_0.5_μm_thick_by_direct_absorption_percent": 0.0}, "ground_state": {"method": "r²SCAN+rVV10", "program": "dft", "energy_above_hull_meV_per_atom": 5, "magnetic_order": "none"}, "notes_on_the_results": {"notes": ["Every transition is moved up by 0.62 eV, which makes the least direct gap 4.37 eV, as in HSE06. The band gap in HSE06 is 4.23 eV, and without phonons nothing is absorbed between the two.", "The transition across r²SCAN+rVV10's least direct gap, at Γ, is weak: its Kane energy 2|p|²/m is 0.08 eV, as a mean over polarisations. The first transition at that point whose mean Kane energy is 1 eV or more lies 0.05 eV higher.", "Some polarisation reaches 1 per μm at 4.43 eV, and at 4.65 eV all of them do, a spread of 0.22 eV. The first polarisation lies at 33° from c and the last along b, 90° apart.", "Up to 11 eV, the mean ε₂, smoothed by 0.1 eV, has peaks of 4.3 at 6.4 eV, 6.4 at 8.1 eV and 6.2 at 10.0 eV.", "Spin–orbit coupling, which is left out, narrows the band gap by 0.05 eV, and may move the onsets by as much."]}, "run_times": {"this_property": ["HSE06 single point with band energies (9 atoms, 25 k-points, bands at 8 k-points): 17 s on 16 vCPUs (Intel Xeon).", "r²SCAN+rVV10 single point with independent-particle optics (9 atoms, 80 k-points, 92 bands, k·p interpolation between the k-points): 78 s on 4 vCPUs (Intel Xeon).", "r²SCAN+rVV10 single point with independent-particle optics (9 atoms, 80 k-points, 1 k-point for the optics, 23 empty bands): 31 s on 4 vCPUs (Intel Xeon).", "Together these used 12 vCPU-minutes."]}}